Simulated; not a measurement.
{"formula": "Tl6Fe3Br14", "space_group": "P1", "property": "relaxed structure and formation energy", "method": {"name": "r²SCAN+U+rVV10 (U = 2.5 eV on Fe)", "program": "our DFT code", "known_error": "On oxides and halides with a U in our tests, it missed measured formation enthalpies by 0.03 eV per atom and volumes by 2% on average. Its competing phases and elements may have used any of our builds. Put on one zero, their energies agreed within 0.13 meV per atom in nine of ten, but about one magnetic run in fifty ended in another state."}, "notes": ["A learned potential took the relaxation's first steps, and DFT finished it. No distortion of lower symmetry was looked for, except any that an order of spins or orbitals brings, so the crystal may be unstable against one.", "The values with spin–orbit coupling rest on a further run, with no atom moved and the spins started along c. All the others leave it out. In our tests on six compounds, our DFT code and VASP differed by 0.01 eV per atom on average in the coupling's effect on the formation energy.", "The hull is built from a list of measured and predicted phases of these elements, in the same method. Most of those were relaxed by a learned potential and then loosely by DFT, which in a few left the potential's cell as it was.", "The energies of the metals with a U, and of O₂, F₂ and Cl₂, each have a shift that is fitted to measured formation enthalpies.", "A label such as Tl1 counts that element's sites, in the structure's order.", "The formation energy is relative to hcp Tl, Fe's fitted energy and solid Br₂.", "In our tests on five chlorides and bromides, the gap in r²SCAN with a U was up to 1.5 eV too narrow.", "r²SCAN+U+rVV10 can choose the wrong magnetic order, or give one to a crystal that really has none.", "With a U, an order of the d orbitals can distort a crystal far more than it really does."], "caution": "Some of these results are doubtful; see the notes after them.", "structure": {"cell": {"a": 6.318, "b": 11.661, "c": 11.672, "alpha": 60.52, "beta": 89.93, "gamma": 89.92}, "sites": [["Tl", "1a", 0, 0, 0], ["Tl", "1a", 0.001, 0.4296, 0.0963], ["Tl", "1a", 0.5218, 0.7851, 0.8718], ["Tl", "1a", 0.5228, 0.3016, 0.4424], ["Tl", "1a", 0.525, 0.8685, 0.3542], ["Tl", "1a", 0.999, 0.5217, 0.5742], ["Fe", "1a", 0.0868, 0.9849, 0.5557], ["Fe", "1a", 0.2584, 0.651, 0.2234], ["Fe", "1a", 0.5696, 0.3171, 0.8906], ["Br", "1a", 0.028, 0.4283, 0.3655], ["Br", "1a", 0.0278, 0.7313, 0.9997], ["Br", "1a", 0.0298, 0.7879, 0.3015], ["Br", "1a", 0.1986, 0.3171, 0.8896], ["Br", "1a", 0.2052, 0.1161, 0.3369], ["Br", "1a", 0.2071, 0.7663, 0.6398], ["Br", "1a", 0.2075, 0.0715, 0.689], ["Br", "1a", 0.488, 0.5165, 0.1424], ["Br", "1a", 0.4885, 0.5678, 0.4477], ["Br", "1a", 0.4884, 0.8751, 0.0828], ["Br", "1a", 0.6911, 0.1833, 0.1082], ["Br", "1a", 0.6917, 0.5347, 0.8104], ["Br", "1a", 0.6943, 0.2345, 0.7544], ["Br", "1a", 0.7155, 0.9848, 0.5568]], "relaxed_in": "r²SCAN+U+rVV10 (U = 2.5 eV on Fe)", "before_relaxation": {"source": "a calculated one from the Alexandria database", "space_group": "P3", "cell": {"a": 11.934, "c": 6.671}, "sites": [["Tl", "3d", 0.0199, 0.4602, 0], ["Tl", "3d", 0.3096, 0.2092, 0.5042], ["Fe", "1a", 0, 0, 0.0768], ["Fe", "1b", "1/3", "2/3", 0.5854], ["Fe", "1c", "2/3", "1/3", 0.7274], ["Br", "1a", 0, 0, 0.7213], ["Br", "1b", "1/3", "2/3", 0.231], ["Br", "3d", 0.0709, 0.2124, 0.2017], ["Br", "3d", 0.1978, 0.7447, 0.7118], ["Br", "3d", 0.4581, 0.2585, 0.9485], ["Br", "3d", 0.53, 0.1244, 0.5131]]}}, "values": {"formation_energy_eV_per_atom": -0.84, "energy_above_hull_meV_per_atom": 24, "band_gap_eV": 1.32, "gap_is_direct": false, "least_direct_gap_eV": 1.38, "density_g_per_cm3": 5.57, "volume_Å3_per_atom": 32.55, "magnetic_order": "ferrimagnetic", "kind_of_order_is_decided_in_this_method": true, "net_moment_μB_per_formula_unit": 4.0, "formation_energy_with_spin_orbit_eV_per_atom": -0.793, "band_gap_with_spin_orbit_eV": 1.33, "dimensions_of_bonding": 3, "is_polar": true, "nearest_neighbours_Å": {"Fe–Br": 2.34, "Tl–Br": 3.12}, "neighbours": {"Tl1, Tl2, Tl3, Tl4, Tl5 and Tl6": "8 Br at 3.12 to 3.59 Å", "Fe1 and Fe3": "4 Br at 2.34 to 2.36 Å [FeBr₄ tetrahedron]", "Fe2": "6 Br (1 at 2.62, 1 at 2.63 and 4 at 2.72 Å) [FeBr₆ octahedron, angles 85 to 94°]", "Br1, Br2, Br3, Br8, Br9 and Br10": "1 Fe at 2.62 to 2.72 Å and 4 Tl at 3.12 to 3.51 Å", "Br4, Br5, Br6, Br7, Br11, Br12, Br13 and Br14": "1 Fe at 2.34 to 2.36 Å and 3 Tl at 3.42 to 3.59 Å"}, "shortest_distances_of_other_pairs_Å": {"Tl–Fe": 3.91}, "lowest_mixture_of_other_formulas": [{"formula": "TlFeBr3", "space_group": "Pnma", "share_of_atoms": 0.652, "formation_energy_eV_per_atom": -0.907, "structure_is_from": "the Materials Project"}, {"formula": "Tl2Br3", "space_group": "C2/c", "share_of_atoms": 0.29, "formation_energy_eV_per_atom": -0.826, "structure_is_from": "the Materials Project"}, {"formula": "TlBr3", "space_group": "C2/m", "share_of_atoms": 0.058, "formation_energy_eV_per_atom": -0.577, "structure_is_by_analogy": true}], "energy_above_that_mixture_meV_per_atom": 24}, "notes_on_the_results": {"notes": ["The crystal's relaxation began in space group P3 with 23 atoms in the primitive cell, and didn't keep that symmetry.", "Through its 8 Br, each Tl shares faces with 2 Tl and 1 Fe, edges with 4 Tl and 1 Fe, and corners with 6 Tl and 3 Fe. Through their 4 Br, Fe1 and Fe3 each share edges with 3 Tl, and corners with 6 Tl. Through its 6 Br, Fe2 shares faces with 6 Tl, and corners with 6 Tl.", "Another structure of this formula, one from Alexandria in space group P3, is level with the crystal, and has nearly the same volume.", "Occupations of the d shells' natural orbitals, out of 1 for each spin, with U = 2.5 eV on Fe: Fe3, majority 1.00 × 5 and minority 0.27, 0.26 × 2, 0.13 × 2; Fe1, majority 1.00 × 5 and minority 0.27, 0.26 × 2, 0.13 × 2; Fe2, majority 1.00 × 5 and minority 0.99, 0.15, 0.08, 0.03 × 2.", "The electrons with a U may settle in several states, and this is the lowest that a search found in this cell. The orbitals with a U have less symmetry than the starting structure, and the atoms were free to follow.", "The band gap is indirect, from a point near k = (0.35, 0.12, −0.25) to the zone-boundary point k = (0, 0.5, 0). Both edges of the gap belong to the minority spin. The least direct gap within one spin lies at a point near k = (0.12, 0.13, −0.26). Here k is in the reciprocal axes of the conventional cell."]}, "run_times": {"relaxation_and_ground_state": ["The learned potential PET-OMat, first guess at the structure, which DFT may not use (23 atoms): 7 s on 4 vCPUs (AMD EPYC).", "Our DFT code, r²SCAN+U+rVV10 single point (23 atoms, 16 k-points, spin-polarised): 69 s on 16 vCPUs (Intel Xeon).", "Our DFT code, r²SCAN+U+rVV10 search for the lowest filling of the orbitals (23 atoms, 9 k-points, spin-polarised, light settings): 49 min on 4 vCPUs (Intel Xeon).", "Our DFT code, r²SCAN+U+rVV10 search for the lowest filling of the orbitals, 2 runs (23 atoms, 8 k-points, spin-polarised, light settings): 4.3 to 8.0 min each on 16 vCPUs (Intel Xeon).", "Our DFT code, r²SCAN+U+rVV10 single point, 44 runs: from 7 s (23 atoms, 12 k-points, spin-polarised, light settings) to 4.4 min (46 atoms, 6 k-points, spin-polarised, light settings) on 16 vCPUs, summing to 84 min.", "Our DFT code, r²SCAN+U+rVV10 relaxation, 6 runs (spin-polarised): from 1.9 min (23 atoms, 36 k-points, 2 steps) to 25 min (23 atoms, 36 k-points, 16 steps) on 16 vCPUs, summing to 68 min.", "Our DFT code, r²SCAN+U+rVV10 single point with band energies, 4 runs (23 atoms, spin-polarised): from 59 s (12 k-points, bands at 16 k-points) to 2.9 min (60 k-points, bands at 76 k-points) on 16 vCPUs, summing to 7.8 min.", "Our DFT code, r²SCAN+U+rVV10+SOC single point with band energies (23 atoms, 12 k-points, bands at 16 k-points): 82 s on 16 vCPUs (AMD EPYC).", "Together these used 50 vCPU-hours."]}}